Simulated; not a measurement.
{"formula": "MgRuSn4", "space_group": "I4/mcm", "property": "electron–phonon coupling and superconductivity", "method": {"name": "Harmonic phonons and their coupling to the electrons by linear response in r²SCAN, without spin–orbit coupling, and then the isotropic Eliashberg equations, with an assumed μ* of 0.13, the conventional value (arXiv:cond-mat/9604124), which we take at the phonons' root mean square energy", "program": "dft", "known_error": "In our tests on 39 superconductors it gave 0.3 to 5.5 times the measured transition temperature, and typically 1.3 times, on 20 its λ was typically 1.5 times the value inferred from experiment, and a few metals that hardly superconduct, or don't, got transitions of up to 12 K."}, "notes": ["The mesh of phonons stands for a supercell 11 Å wide. The electrons' smearing of 0.4 eV, with which the phonons were calculated, can hide a weak charge-density wave. For the sums over the Fermi surface, the phonons and their coupling were interpolated onto a much denser mesh.", "A transition temperature of zero means that none was found down to 0.1 K."], "caution": "Some of these results are doubtful; see the notes after them.", "structure": {"cell": {"a": 6.779, "c": 11.301}, "sites": [["Mg", "4c", 0, 0, 0], ["Ru", "4a", 0, 0, 0.25], ["Sn", "16l", 0.1546, 0.6546, 0.1398]], "relaxed_in": "r²SCAN", "starting_structure": "a measured one from the Crystallography Open Database"}, "values": {"electron_phonon_coupling_lambda": 0.26, "lambda_by_the_element_that_moves": {"Mg": 0.02, "Ru": 0.07, "Sn": 0.18}, "three_lowest_branches_share_of_lambda_percent": 14, "most_strongly_coupled_share_of_the_zone_that_gives_half_of_lambda_percent": 31, "superconducting_temperature_K": 0.0, "superconducting_temperature_at_other_mu_star_K": {"0.10": 0, "0.16": 0}, "superconducting_temperature_anisotropic_K": 0.0, "sommerfeld_coefficient_with_phonon_enhancement_mJ_per_K2_per_mol_of_formula_units": 4.4, "states_of_both_spins_at_fermi_level_per_eV_per_atom": 0.25, "plasma_energy_eV": 2.5, "root_mean_square_fermi_speed_1e6_m_per_s": 0.45, "coupling_weighted_logarithmic_mean_phonon_energy_meV": 14, "coupling_weighted_root_mean_square_phonon_energy_meV": 17, "lambda_times_mean_square_phonon_energy_meV2": 75, "phonon_energy_below_which_half_of_lambda_lies_meV": 16, "highest_phonon_energy_meV": 35}, "ground_state": {"method": "r²SCAN", "program": "dft", "energy_above_hull_meV_per_atom": 0, "magnetic_order": "none"}, "notes_on_the_results": {"notes": ["With an eighth of the points on the mesh for the Fermi surface, λ comes out within 1%. The full mesh's density of states is within 3% of the converged one. The phonons' own mesh wasn't refined. The phonons were calculated directly at none of the wavevectors that would double the primitive cell, so an instability there could be missed."]}, "run_times": {"this_property": ["r²SCAN single point, 2 runs (12 atoms): 10 s (32 k-points) and 33 s (432 k-points) on 4 vCPUs (Intel Xeon).", "r²SCAN relaxation (12 atoms, 144 k-points, 2 steps): 8 s on 16 vCPUs (Intel Xeon).", "r²SCAN DFPT electron–phonon coupling with its ground state, Boltzmann resistivity and Eliashberg equations (12 atoms, 243 k-points, 9-point q-mesh, 4,608-point fine k- and q-mesh): 3.1 h on 60 vCPUs (Intel Xeon).", "Together these used 187 vCPU-hours."]}}